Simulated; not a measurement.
{"formula": "Sc4MnRu3", "space_group": "I4/mmm", "property": "orbital make-up of the electronic states", "method": {"name": "r²SCAN, with Löwdin's projections of the states", "program": "our DFT code", "known_error": "In our tests on 61 crystals, our DFT code and VASP agreed within 0.05 eV on a centre and 1 point on a share nine times in ten, but another choice of orbitals often changes a share by 10 to 60% of itself, and typically moves a centre by 0.1 eV, or by 0.3 for an early metal's d and 0.7 for a metal's p."}, "notes": ["Our DFT code projects the states on free atoms' orbitals, made orthogonal by Löwdin's method, and our own script averages over energy, so counts and shares are approximate.", "A shell's centre is the mean energy of the middle 80% of its filled states, over all its element's atoms, and its marks are the means around their 10% and 90% points. Its count includes its share of the bonds, so a formally empty shell has one too.", "Energies are from the Fermi level, and states are counted down to −12 eV, or −17 for Sc 3d. A shell may have gaps between its marks, so its centre is a mean and needn't be a level. Weight in a distant band can pull a mark far out, and the centre too.", "Densities of states are of both spins, and are converged to about 5%, except beside narrow peaks and in dips. Those at the Fermi level are averaged over about 0.1 eV, so beside a steep edge they take in its tail.", "The rest of the states lies in shells that aren't named, such as most elements' outer s, or in no orbital, as between the atoms. Most metals' empty p shells aren't projected on, so their neighbours' counts and shares take in part of that weight.", "The d shell of Sc is wide enough to take in part of the neighbours' states, so its weight in the filled states and at the Fermi level can be too high.", "The remaining notes are on the crystal's structure and ground state.", "r²SCAN can give a metal moments that are too large, or that the real one lacks, and can choose the wrong order."], "structure": {"cell": {"a": 4.56, "c": 12.983}, "sites": [["Sc", "8g", 0, 0.5, 0.1307], ["Mn", "2a", 0, 0, 0], ["Ru", "2b", 0, 0, 0.5], ["Ru", "4e", 0, 0, 0.2464]], "relaxed_in": "r²SCAN", "starting_structure": "a calculated one from the Alexandria database"}, "values": {"filled_shells": {"Sc 3d": {"electrons_per_atom": 1.9, "centre_eV": -1.85, "lower_mark_eV": -3.4, "upper_mark_eV": -0.4}, "Mn 3d": {"electrons_per_atom": 5.5, "centre_eV": -3.33, "lower_mark_eV": -3.9, "upper_mark_eV": -1.4}, "Ru 4d": {"electrons_per_atom": 7.6, "centre_eV": -1.83, "lower_mark_eV": -3.1, "upper_mark_eV": -0.8}}, "states_at_the_fermi_level_per_eV_per_atom": 0.55, "mean_states_per_eV_per_atom_in_ranges_from_the_fermi_level": {"−1.5 to 0 eV": 1.14, "−0.3 to 0 eV": 0.62, "0 to 0.3 eV": 0.42, "0 to 1.5 eV": 0.6}, "shares_at_the_fermi_level_percent": {"Sc 3d": 43, "Ru 4d": 19, "Mn 3d": 8, "the rest": 30}, "states_at_the_fermi_level_per_eV_per_atom_of_its_element": {"Sc 3d": 0.47, "Mn 3d": 0.35, "Ru 4d": 0.28}}, "ground_state": {"method": "r²SCAN", "program": "our DFT code", "energy_above_hull_meV_per_atom": 0, "magnetic_order": "antiferromagnetic"}, "notes_on_the_results": {"notes": ["Within 1.5 eV of the Fermi level the density of states, per eV and atom and averaged over about 0.1 eV, is highest (2.01) at the lower end of that range. Within 1.5 eV of the Fermi level it is lowest (0.22) at +0.60 eV."]}, "run_times": {"this_property": ["Our DFT code, r²SCAN single point with density of states (16 atoms, 256 k-points, 1,800-point k-mesh for the density of states, spin-polarised): 3.3 min on 16 vCPUs (AMD EPYC)."]}}